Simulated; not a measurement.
{"formula": "C6H9FO4", "space_group": "P2_12_12_1", "property": "refractive index and optical absorption", "method": {"name": "r²SCAN+rVV10 by independent particles, moved to HSE06's gap, without excitons, local fields, phonons or spin–orbit coupling", "program": "dft", "known_error": "In our tests on three crystals of molecules or rare-gas atoms the refractive index was 6 to 9% too high, partly because their relaxed cells are denser than the measured ones."}, "notes": ["The onsets rest on HSE06's gap, which is too narrow in such crystals, and leave out excitons, which lower a real edge and so take back much of that error, or reverse it. In our two tests, that gap lay 0.3 and 0.4 eV above the measured edge of absorption.", "The remaining notes are on the crystal's structure and ground state.", "In a crystal of molecules, the gap in r²SCAN+rVV10 was typically 35 to 45% narrower than by G₀W₀ in our tests."], "structure": {"cell": {"a": 7.255, "b": 8.141, "c": 11.455}, "sites": [["C", "4a", 0.0442, 0.0714, 0.0793], ["C", "4a", 0.0416, 0.6427, 0.3093], ["C", "4a", 0.1686, 0.4481, 0.6945], ["C", "4a", 0.195, 0.3993, 0.3703], ["C", "4a", 0.2314, 0.5621, 0.308], ["C", "4a", 0.2494, 0.0472, 0.0861], ["H", "4a", -0.008, 0.6461, 0.4967], ["H", "4a", 0.0352, 0.0991, 0.2667], ["H", "4a", 0.0395, 0.5155, 0.7046], ["H", "4a", 0.1024, 0.8614, 0.3743], ["H", "4a", 0.1375, 0.3252, 0.6622], ["H", "4a", 0.1881, 0.8367, 0.6131], ["H", "4a", 0.2213, 0.1025, 0.4504], ["H", "4a", 0.2204, 0.0444, 0.6536], ["H", "4a", 0.2555, 0.5114, 0.631], ["O", "4a", 0.0422, 0.8135, 0.3049], ["O", "4a", 0.0443, 0.4113, 0.4361], ["O", "4a", 0.1709, 0.9976, 0.4779], ["O", "4a", 0.2106, 0.7231, 0.8673], ["F", "4a", 0.1599, 0.3488, 0.8899]], "relaxed_in": "r²SCAN+rVV10", "starting_structure": "a measured one from the Crystallography Open Database"}, "values": {"refractive_index_at_long_wavelengths": 1.56, "electronic_permittivity": 2.42, "refractive_index_at_589_nm": 1.57, "refractive_index_at_589_nm_by_polarisation": {"along a": 1.57, "along b": 1.59, "along c": 1.54}, "birefringence_at_long_wavelengths": 0.051, "birefringence_at_589_nm": 0.053, "abbe_number": 70, "onset_of_direct_absorption_at_1_per_μm_eV": 6.09, "onset_above_band_gap_eV": 0.11, "onset_of_direct_absorption_at_10_per_μm_eV": 6.82, "direct_absorption_at_589_nm_per_μm": 0, "efficiency_of_an_ideal_solar_cell_0.5_μm_thick_by_direct_absorption_percent": 0.0}, "ground_state": {"method": "r²SCAN+rVV10", "program": "dft", "energy_above_hull_meV_per_atom": 226, "magnetic_order": "none"}, "notes_on_the_results": {"notes": ["Every transition is moved up by 1.35 eV, which makes the least direct gap 5.98 eV, as in HSE06. That is also its band gap.", "The transition across r²SCAN+rVV10's least direct gap, at Γ, is forbidden or nearly so: its Kane energy 2|p|²/m is under 0.01 eV. The first transition at that point whose mean Kane energy is 1 eV or more lies 1.63 eV higher.", "The polarisations' onsets lie close together: their spread, from where one reaches 1 per μm to where all do, is 0.04 eV.", "Up to 13 eV, the mean ε₂, smoothed by 0.1 eV, has peaks of 0.43 at 7.1 eV, 1.2 at 7.7 eV and 1.2 at 10.0 eV.", "The remaining notes are on the crystal's structure and ground state.", "Its volume ends 6% smaller than in the measured structure from which it began. The calculation leaves out thermal and zero-point expansion."]}, "run_times": {"this_property": ["HSE06 single point with band energies (80 atoms, 8 k-points, bands at 4 k-points): 66 s on 16 vCPUs (Intel Xeon).", "r²SCAN+rVV10 single point with independent-particle optics (80 atoms, 24 k-points, 12-point k-mesh for the optics, 304 bands, k·p interpolation between the k-points): 59 s on 16 vCPUs (AMD EPYC).", "r²SCAN+rVV10 single point with independent-particle optics (80 atoms, 24 k-points, 1 k-point for the optics, 123 empty bands): 60 s on 16 vCPUs (Intel Xeon).", "Together these used 49 vCPU-minutes."]}}